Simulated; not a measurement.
{"formula": "Ni4CoO8", "space_group": "C2/m", "property": "magnetic ground state among collinear orders", "method": {"name": "r²SCAN+U (U = 2.4 eV on Ni and 2.3 eV on Co)", "program": "dft", "known_error": "On oxides and halides with a U in our tests, it told rightly whether a magnet has a net moment or is an antiferromagnet in 158 of 184, missed measured ordered moments by 0.3 μB on average, and gave an order to 10 of 11 that really have none. Its competing phases and elements may have used one too. Put on one zero, their energies agreed within 0.13 meV per atom in nine of ten, but about one magnetic run in fifty ended in another state."}, "notes": ["The moments are spins alone, and a site's is that within a sphere whose radius is about 0.4 of its atom's shortest bond.", "A label such as Ni1 counts that element's sites, in the structure's order.", "The polarisation is averaged over about 0.1 eV."], "caution": "Some of these results are doubtful; see the notes after them.", "values": {"magnetic_order": "ferromagnetic", "kind_of_order_is_decided_in_this_method": true, "net_moment_μB_per_formula_unit": 3.0, "magnetisation_T": 0.27, "site_moments_μB": {"Ni1": 1.46, "Ni2": 1.56, "Co": -0.05}, "spin_polarisation_at_fermi_level_percent": 100, "whole_band_gap_of_the_insulating_spin_eV": 1.35, "list_of_orders": [{"order": "parallel spins", "energy_meV_per_magnetic_atom": 0}, {"order": "parallel spins (1.1 μB on Co)", "energy_meV_per_magnetic_atom": 177}, {"order": "spins opposed in none of the Co–Ni1 pairs at 2.80 Å, all of the Co–Ni2 pairs at 2.86 Å, all of the Ni1–Ni2 pairs at 4.00 Å and all at 4.05 Å (2.5 μB on Co)", "energy_meV_per_magnetic_atom": 555}]}, "structure": {"cell": {"a": 9.774, "b": 5.6, "c": 5.719, "beta": 124.12}, "sites": [["Ni", "2a", 0, 0, 0], ["Ni", "2d", 0, 0.5, 0.5], ["Ni", "4e", 0.25, 0.25, 0], ["Co", "2b", 0, 0.5, 0], ["O", "4i", 0.2489, 0, 0.2135], ["O", "4i", 0.2655, 0, 0.7981], ["O", "8j", 0.0208, 0.2637, 0.7876]], "relaxed_in": "r²SCAN+U (U = 2.4 eV on Ni and 2.3 eV on Co)", "starting_structure": "a calculated one from the Materials Project"}, "ground_state": {"method": "r²SCAN+U", "program": "dft", "energy_above_hull_meV_per_atom": 75}, "notes_on_the_results": {"notes": ["By their coarse meshes of k-points, the list's energies can be several meV off.", "The pairs that O bridges at over 140° are Ni–O–Ni at 4.00 Å (168°) and 4.05 Å (169°).", "This is the lowest state found from 21 collinear starts. The list's distances and energies, per magnetic atom, are from rougher runs with fewer k-points, on the structure relaxed from parallel spins. With the two compared states relaxed and with the full k-points, the best other state (spins opposed in half of the Ni1–Ni2 pairs at 4.00 Å and none at 4.05 Å) lies 56 meV per magnetic atom higher. The best other state turns over less often than the simplest orders do, as with two layers up and two down, or unevenly, as with one spin in four. Against parallel spins, the lowest of the simplest lies at +424 meV per magnetic atom with the full k-points. The list leaves out further states, from +562 up. The atoms that count as magnetic here are half of the Ni.", "The electrons with a U may settle in several states, and this is the lowest that a search found in this cell.", "It is a half-metal, with its gap in the minority spin.", "The crystal comes out as a metal with its U, which suits insulators: a U favours moments, and an order of charges or orbitals that would open a gap can be missed."]}}